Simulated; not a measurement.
{"formula": "Y3Fe5O12", "space_group": "Ia-3d", "property": "the elastic constants, and the bulk, shear and Young's moduli", "method": {"name": "small strains, starting from the crystal as relaxed in BEEF-vdW", "program": "VASP 6.6.1", "run_in": "BEEF-vdW", "as_run": ["VASP strained the relaxed crystal, in BEEF-vdW."], "in_general": "The cell is strained slightly along each independent direction, its atoms are relaxed, and the elastic constants are read from the stresses, in the ground state's own method and magnetic order. The moduli are Hill's means for a dense polycrystal at 0 K. They say how a perfect crystal gives at first, and nothing of when it yields or breaks. Our DFT code, VASP or ABINIT gives the forces and stresses, and our own scripts fit the constants to them. Outside our DFT code they also relax the atoms, and they correct VASP's stress for its cutoff."}, "notes": ["VASP strained the relaxed crystal, in BEEF-vdW."], "values": {"bulk_modulus_in_GPa": null, "shear_modulus_in_GPa": null, "Young's_modulus_in_GPa": null}, "structure": {"cell": {"a": 12.483}, "sites": [["Y", "24c", 0.125, 0, 0.25], ["Fe", "16a", 0, 0, 0], ["Fe", "24d", 0.375, 0, 0.25], ["O", "96h", 0.0269, 0.0566, 0.6509]], "relaxed_in": "BEEF-vdW", "starting_structure": "a measured one from the Crystallography Open Database"}, "notes_on_the_results": {"notes": ["Stiffness: no result. A strained cell's calculation didn't finish."]}, "run_times": {"this_calculation": ["The learned potential PET-OMat, finite-difference Hessian to precondition DFT's relaxation, 2 runs (80 atoms): 21 to 22 s each on 4 vCPUs (AMD EPYC).", "VASP, BEEF-vdW relaxation in a fixed cell for the elastic constants (80 atoms, 4×4×4 k-mesh, spin-polarised, 3 steps): 5.5 h on 32 vCPUs (AMD EPYC).", "VASP, BEEF-vdW relaxation in a fixed cell for the elastic constants, unfinished (80 atoms, 4×4×4 k-mesh, spin-polarised): 10 h on 32 vCPUs (Intel Xeon).", "Together these used 496 vCPU-hours."]}}